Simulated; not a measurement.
{"formula": "U2V2O11", "space_group": "P2_1/c", "property": "band gap", "method": {"name": "HSE06, without phonons or spin–orbit coupling, but for the values that name the coupling", "program": "dft"}, "notes": ["The change that spin–orbit coupling makes to the gap is from HSE06 made self-consistent with it.", "Coordinates of k are in the reciprocal axes of the conventional cell."], "structure": {"cell": {"a": 5.798, "b": 13.143, "c": 7.309, "beta": 119.81}, "sites": [["U", "4e", 0.3362, 0.1767, 0.6704], ["V", "4e", 0.2939, 0.0717, 0.1485], ["O", "2a", 0, 0, 0], ["O", "4e", -0.0043, 0.1478, 0.5498], ["O", "4e", 0.2881, 0.153, 0.3273], ["O", "4e", 0.3335, 0.1578, 0.9926], ["O", "4e", 0.3181, 0.6968, 0.7023], ["O", "4e", 0.4487, 0.0081, 0.7357]], "relaxed_in": "r²SCAN", "starting_structure": "a calculated one from the Materials Project"}, "values": {"band_gap_eV": 4.21, "gap_type": "indirect", "valence_top_at": "zone-boundary point k = (0.5, 0, 0)", "conduction_bottom_at": "Γ", "least_direct_gap_eV": 4.27, "least_direct_gap_at": "zone-boundary point k = (0.5, 0, 0)", "band_gap_with_spin_orbit_eV": 3.94, "least_direct_gap_with_spin_orbit_eV": 3.99}, "ground_state": {"method": "r²SCAN", "program": "dft", "energy_above_hull_meV_per_atom": 12, "band_gap_eV": 2.48, "band_gap_with_spin_orbit_eV": 2.13, "magnetic_order": "none"}, "notes_on_the_results": {"notes": ["A uranyl group also absorbs light from about 2.5 eV (Skrodzki et al., 2018, Sci. Rep. 8, 11629), by an excitation within the group, which a band gap leaves out."]}, "run_times": {"this_property": ["HSE06 single point with band energies (30 atoms, 20 k-points, bands at 8 k-points): 5.3 min on 32 vCPUs (AMD EPYC).", "HSE06 single point with band energies (30 atoms, 10 k-points, bands at 2 k-points): 3.8 min on 16 vCPUs (AMD EPYC).", "HSE06+SOC single point with band energies (30 atoms, 10 k-points, bands at 2 k-points): 17 min on 32 vCPUs (AMD EPYC).", "Together these used 13 vCPU-hours."]}}